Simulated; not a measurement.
{"formula": "K2AgCdBr5", "space_group": "Cmc2_1", "property": "relaxed structure and formation energy", "method": {"name": "r²SCAN+rVV10", "program": "dft"}, "notes": ["A learned potential took the relaxation's first steps, and DFT finished it. No distortion of lower symmetry was looked for, except any that an order of spins or orbitals brings, so the crystal may be unstable against one.", "The hull is built from a list of measured and predicted phases of these elements, in the same method. Most of those were relaxed by a learned potential and then loosely by DFT, which in a few left the potential's cell as it was.", "In our tests the cohesive energies of 22 transition metals missed by 0.4 eV per atom on average, and a compound carries its elements' errors in proportion.", "A label such as K1 counts that element's sites, in the structure's order.", "The formation energy is relative to bcc K, fcc Ag, hcp Cd and solid Br₂.", "Our list of phases has no other structure of this formula, so none was compared.", "r²SCAN+rVV10 puts Cu's and Ag's filled d levels too high, so such a compound's gap is typically 1 to 2 eV too narrow, and can close."], "caution": "Some of these results are doubtful; see the notes after them.", "structure": {"cell": {"a": 4.332, "b": 19.414, "c": 12.647}, "sites": [["K", "4a", 0, 0.109, 0], ["K", "4a", 0, 0.13, 0.3736], ["Ag", "4a", 0, 0.2292, 0.7028], ["Cd", "4a", 0, 0.4091, 0.1592], ["Br", "4a", 0, 0.033, 0.7432], ["Br", "4a", 0, 0.3114, 0.3328], ["Br", "4a", 0, 0.2925, 0.0431], ["Br", "4a", 0, 0.3648, 0.6874], ["Br", "4a", 0, 0.4808, 0.9782]], "relaxed_in": "r²SCAN+rVV10", "before_relaxation": {"source": "a calculated one from the Alexandria database", "space_group": "Cmc2_1", "cell": {"a": 4.347, "b": 20.227, "c": 13.492}, "sites": [["K", "4a", 0, 0.1251, 0], ["K", "4a", 0, 0.1295, 0.369], ["Ag", "4a", 0, 0.2315, 0.7244], ["Cd", "4a", 0, 0.4285, 0.1336], ["Br", "4a", 0, 0.0404, 0.7384], ["Br", "4a", 0, 0.299, 0.3433], ["Br", "4a", 0, 0.3079, 0.06], ["Br", "4a", 0, 0.362, 0.6857], ["Br", "4a", 0, 0.4935, 0.9643]]}}, "values": {"formation_energy_eV_per_atom": -1.314, "energy_above_hull_meV_per_atom": 26, "cohesive_energy_eV_per_atom": 2.84, "band_gap_eV": 2.61, "gap_is_direct": true, "least_direct_gap_eV": 2.61, "density_g_per_cm3": 4.36, "volume_Å3_per_atom": 29.54, "magnetic_order": "none", "dimensions_of_bonding": 3, "is_polar": true, "nearest_neighbours_Å": {"Ag–Br": 2.64, "Cd–Br": 2.66, "K–Br": 3.2}, "neighbours": {"K1 and K2": "8 Br at 3.20 to 3.60 Å [more Br from 4.13 Å]", "Ag": "5 Br (1 at 2.64, 2 at 2.83 and 2 at 2.99 Å) [AgBr₅ square pyramid]", "Cd": "5 Br at 2.66 to 2.90 Å [CdBr₅ trigonal bipyramid]", "Br1": "2 Cd at 2.66 Å (109° apart) and 2 K at 3.57 Å", "Br2 and Br3": "2 Ag at 2.83 to 2.99 Å, 1 Cd at 2.70 to 2.90 Å and 3 K at 3.40 to 3.60 Å", "Br4": "1 Ag at 2.64 Å and 4 K (2 at 3.20 and 2 at 3.25 Å)", "Br5": "1 Cd at 2.68 Å and 4 K (2 at 3.31 and 2 at 3.33 Å)"}, "shortest_distances_of_other_pairs_Å": {"Ag–Cd": 3.49}, "lowest_mixture_of_other_formulas": [{"formula": "K4CdBr6", "space_group": "R-3c", "share_of_atoms": 0.407, "formation_energy_eV_per_atom": -1.738, "structure_is_by_analogy": true}, {"formula": "KCdBr3", "space_group": "Pnma", "share_of_atoms": 0.37, "formation_energy_eV_per_atom": -1.446, "structure_is_by_analogy": true}, {"formula": "AgBr", "space_group": "Fm-3m", "share_of_atoms": 0.222, "formation_energy_eV_per_atom": -0.436, "structure_is_from": "the Materials Project"}], "energy_above_that_mixture_meV_per_atom": 26}, "notes_on_the_results": {"notes": ["The crystal's relaxation moved far from the starting structure.", "Through its 5 Br, Ag shares edges with 2 Ag and 2 Cd. Through its 5 Br, Cd shares edges with 2 Ag, and corners with 2 Cd (Cd–Br–Cd 109°). That count leaves out K.", "No moments survive from a start with parallel spins.", "The band gap is direct, at Γ."], "on_the_method": {"known_error": "On compounds with a large volume per atom in our tests, it missed measured formation enthalpies by 0.06 eV per atom and volumes by 1.7% on average. Its competing phases and elements may have used any of our builds. Put on one zero, their energies agreed within 0.13 meV per atom in nine of ten, but about one magnetic run in fifty ended in another state."}}, "run_times": {"relaxation_and_ground_state": ["The learned potential PET-MAD, first guess at the structure, which DFT may not use (18 atoms): 16 s on 4 vCPUs (AMD EPYC).", "r²SCAN+rVV10 single point (18 atoms, 20 k-points, spin-polarised): 36 s on 4 vCPUs (Intel Xeon).", "r²SCAN+rVV10 single point (18 atoms, 80 k-points): 9 s on 16 vCPUs (AMD EPYC).", "r²SCAN+rVV10 relaxation (18 atoms, 20 k-points, 8 steps): 11 s on 16 vCPUs (AMD EPYC).", "r²SCAN+rVV10 single point with band energies (18 atoms, 20 k-points, bands at 48 k-points): 9 s on 16 vCPUs (AMD EPYC).", "r²SCAN+rVV10 single point with band energies (18 atoms, 20 k-points, bands at 4 k-points): 25 s on 4 vCPUs (Intel Xeon).", "Together these used 13 vCPU-minutes."]}}